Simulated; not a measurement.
{"formula": "La6MgIn5", "space_group": "Cmmm", "property": "relaxed structure and formation energy", "method": {"name": "r²SCAN", "program": "dft", "known_error": "On alloys and other crystals with few anions or none in our tests, it missed measured formation enthalpies by 0.05 eV per atom and volumes by 1.5% on average. Its competing phases and elements may have used any of our builds. Put on one zero, their energies agreed within 0.13 meV per atom in nine of ten, but about one magnetic run in fifty ended in another state."}, "notes": ["A learned potential took the relaxation's first steps, and DFT finished it. No distortion of lower symmetry was looked for, except any that an order of spins or orbitals brings, so the crystal may be unstable against one.", "The hull is built from a list of measured and predicted phases of these elements, in the same method. Most of those were relaxed by a learned potential and then loosely by DFT, which in a few left the potential's cell as it was.", "The states at the Fermi level are averaged over about 0.1 eV.", "A label such as La1 counts that element's sites, in the structure's order.", "The formation energy is relative to double hcp La, hcp Mg and tetragonal In.", "Our list of phases has no other structure of this formula, so none was compared."], "values": {"formation_energy_eV_per_atom": -0.567, "energy_above_hull_meV_per_atom": 26, "cohesive_energy_eV_per_atom": 3.67, "band_gap_eV": 0.0, "states_at_fermi_level_per_eV_per_atom": 0.62, "unenhanced_sommerfeld_coefficient_mJ_per_K2_per_mol_of_atoms": 1.47, "density_g_per_cm3": 6.37, "volume_Å3_per_atom": 31.13, "magnetic_order": "none", "dimensions_of_bonding": 3, "is_polar": false, "nearest_neighbours_Å": {"La–In": 3.36, "La–Mg": 3.45}, "neighbours": {"La1": "6 In (2 at 3.36 and 4 at 3.41 Å), 2 Mg at 3.45 Å and 6 La (1 at 3.88, 4 at 4.00 and 1 at 4.02 Å)", "La2": "7 In at 3.41 to 3.50 Å, 1 Mg at 3.47 Å and 6 La at 3.91 to 4.00 Å", "Mg": "8 La (4 at 3.45 and 4 at 3.47 Å)", "In1": "8 La (4 at 3.41 and 4 at 3.48 Å)", "In2": "8 La (2 at 3.36, 4 at 3.43 and 2 at 3.50 Å)", "In3": "8 La (4 at 3.41 and 4 at 3.43 Å) [cube]"}, "shortest_distances_of_other_pairs_Å": {"Mg–In": 3.88, "In–In": 3.95}, "lowest_mixture_of_other_formulas": [{"formula": "LaIn", "space_group": "I4/mmm", "share_of_atoms": 0.417, "formation_energy_eV_per_atom": -0.66, "structure_is_from": "our own calculations"}, {"formula": "La5In3", "space_group": "I4/mcm", "share_of_atoms": 0.333, "formation_energy_eV_per_atom": -0.547, "structure_is_by_analogy": true}, {"formula": "LaMgIn", "space_group": "P-62m", "share_of_atoms": 0.25, "formation_energy_eV_per_atom": -0.542, "structure_is_by_analogy": true}], "energy_above_that_mixture_meV_per_atom": 26}, "structure": {"cell": {"a": 5.602, "b": 16.877, "c": 7.902}, "sites": [["La", "4k", 0, 0, 0.2546], ["La", "8n", 0, 0.3307, 0.2488], ["Mg", "2b", 0.5, 0, 0], ["In", "2c", 0.5, 0, 0.5], ["In", "4i", 0, 0.1592, 0], ["In", "4j", 0, 0.1661, 0.5]], "relaxed_in": "r²SCAN", "before_relaxation": {"source": "a calculated one from the Alexandria database", "space_group": "Cmmm", "cell": {"a": 5.596, "b": 16.818, "c": 7.909}, "sites": [["La", "4k", 0, 0, 0.2535], ["La", "8n", 0, 0.3317, 0.2487], ["Mg", "2b", 0.5, 0, 0], ["In", "2c", 0.5, 0, 0.5], ["In", "4i", 0, 0.1604, 0], ["In", "4j", 0, 0.1665, 0.5]]}}, "notes_on_the_results": {"notes": ["The relaxed crystal is itself among the listed phases, one from Alexandria.", "No lower state came from starting with parallel or opposed spins."]}, "run_times": {"relaxation_and_ground_state": ["The learned potential PET-MAD, first guess at the structure, which DFT may not use (12 atoms): 14 s on 4 vCPUs (AMD EPYC).", "r²SCAN single point, 3 runs (12 atoms): from 18 s (120 k-points, light settings) to 21 s (24 k-points, spin-polarised) on 4 vCPUs (AMD EPYC), summing to 59 s.", "r²SCAN single point, 10 runs: from 8 s (12 atoms, 300 k-points) to 33 s (12 atoms, 120 k-points, spin-polarised, light settings) on 16 vCPUs (AMD EPYC), summing to 2.8 min.", "r²SCAN relaxation (12 atoms, 120 k-points, 5 steps): 15 s on 16 vCPUs (AMD EPYC).", "r²SCAN single point with band energies (12 atoms, 144 k-points, bands at 118 k-points): 20 s on 16 vCPUs (AMD EPYC).", "Together these used 59 vCPU-minutes."]}}